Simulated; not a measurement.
{"series": "Wet etching by water, with 3 further water molecules: Ge–GeH₃, with H or F on the centre", "what_changes": "the number of F groups on the centre", "about": "These values are gathered from the members' own records, and the series may have further members that aren't given here. A pair of members is compared in the methods that have both. The methods disagree on it if two put it in opposite orders, each by more than any stated margin, and it's otherwise too close to tell if one is within that margin. Signs are counted likewise. A percentage is null where the mean size is within the margin. Agreement between methods doesn't show that they're right.", "quantities": [{"quantity": "the free-energy barrier at 25 °C, in kJ/mol, as the largest rise from the separate reactants, their complex or an intermediate", "methods_and_checks": ["Each cluster is a free molecule, whose name gives the bond that breaks after a dash, or as atoms 1 and 2 of its SMILES, and one step's rate isn't a film's etch rate. The functionals' values are def2-TZVPD single points by PySCF 2.15.1, in SMD water unless another continuum is named, on B3LYP-D4's structures, which a learned potential proposed, and with B3LYP-D4's vibrations. Any CCSD(T) is Psi4 1.11's DLPNO, with MP2's correction to the basis limit and ωB97M-V's solvation. The separate reactants are the cluster alone, and the etchant with its waters, each at 1 mol/L but for water, which is pure. Every method's barrier is along the path whose top is the lowest found by ωB97M-V, though it may start from a minimum beside that path, and every method's highest free energy is on that same path, which needn't be the lowest by the other methods. These calculations missed their check against measurements. ωB97M-V's barriers are 13 kJ/mol (17%) off on average for molecules in water, and order 49 of 53 clearly different pairs rightly, but its differences are about as far off as the measured ones are large. Against films' etch rates it's 27 kJ/mol (30%) off for Si, Ge and their compounds, and 44 (54%) too low for metals' oxides. It orders only 24 of 35 clear pairs of films rightly, and wrongly makes nitride faster than silica in dilute HF, and Ge slower than Si in H₂O₂."], "members": [{"member": "GeH₃–GeH₃", "note": "Direct. Its record lists a doubt.", "ωB97M-V": 165.8, "PBE0-D3(BJ)": 169.1, "r²SCAN-D4": 165.3, "LC-ωPBE-D3(BJ)": 182.2, "ωB97M-V in C-PCM": 184.1}, {"member": "GeH₂F–GeH₃", "note": "Associative.", "ωB97M-V": 149.9, "PBE0-D3(BJ)": 144.8, "r²SCAN-D4": 139.9, "LC-ωPBE-D3(BJ)": 161.9, "ωB97M-V in C-PCM": 163.5}, {"member": "GeF₃–GeH₃", "note": "Associative.", "ωB97M-V": 189.7, "PBE0-D3(BJ)": 186.6, "r²SCAN-D4": 165.2, "LC-ωPBE-D3(BJ)": 198.1, "ωB97M-V in C-PCM": 195.4}], "agreement": {"margin": 4.0, "all methods": {"on_each_member's_sign": {"agree": 3, "disagree": 0}, "on_each_pair's_order": {"agree": 2, "disagree": 0, "too_close_to_tell": 1}}, "PBE0-D3(BJ) against ωB97M-V": {"on_each_member's_sign": {"agree": 3, "disagree": 0}, "on_each_pair's_order": {"agree": 3, "disagree": 0}, "mean_difference": -1.63, "mean_absolute_difference_as_percent_of_the_mean_size": 2.3, "mean_absolute_difference_in_changes_between_members_as_percent_of_their_mean_size": 21.1}, "r²SCAN-D4 against ωB97M-V": {"on_each_member's_sign": {"agree": 3, "disagree": 0}, "on_each_pair's_order": {"agree": 2, "disagree": 0, "too_close_to_tell": 1}, "mean_difference": -11.7, "mean_absolute_difference_as_percent_of_the_mean_size": 6.9, "mean_absolute_difference_in_changes_between_members_as_percent_of_their_mean_size": 60.3}, "LC-ωPBE-D3(BJ) against ωB97M-V": {"on_each_member's_sign": {"agree": 3, "disagree": 0}, "on_each_pair's_order": {"agree": 3, "disagree": 0}, "mean_difference": 12.3, "mean_absolute_difference_as_percent_of_the_mean_size": 7.3, "mean_absolute_difference_in_changes_between_members_as_percent_of_their_mean_size": 20.1}, "ωB97M-V in C-PCM against ωB97M-V": {"on_each_member's_sign": {"agree": 3, "disagree": 0}, "on_each_pair's_order": {"agree": 3, "disagree": 0}, "mean_difference": 12.5, "mean_absolute_difference_as_percent_of_the_mean_size": 7.4, "mean_absolute_difference_in_changes_between_members_as_percent_of_their_mean_size": 31.7}}}, {"quantity": "the path's highest free energy above the separate reactants at 25 °C, in kJ/mol", "methods_and_checks": ["Each cluster is a free molecule, whose name gives the bond that breaks after a dash, or as atoms 1 and 2 of its SMILES, and one step's rate isn't a film's etch rate. The functionals' values are def2-TZVPD single points by PySCF 2.15.1, in SMD water unless another continuum is named, on B3LYP-D4's structures, which a learned potential proposed, and with B3LYP-D4's vibrations. Any CCSD(T) is Psi4 1.11's DLPNO, with MP2's correction to the basis limit and ωB97M-V's solvation. The separate reactants are the cluster alone, and the etchant with its waters, each at 1 mol/L but for water, which is pure. Every method's barrier is along the path whose top is the lowest found by ωB97M-V, though it may start from a minimum beside that path, and every method's highest free energy is on that same path, which needn't be the lowest by the other methods. These calculations missed their check against measurements. ωB97M-V's barriers are 13 kJ/mol (17%) off on average for molecules in water, and order 49 of 53 clearly different pairs rightly, but its differences are about as far off as the measured ones are large. Against films' etch rates it's 27 kJ/mol (30%) off for Si, Ge and their compounds, and 44 (54%) too low for metals' oxides. It orders only 24 of 35 clear pairs of films rightly, and wrongly makes nitride faster than silica in dilute HF, and Ge slower than Si in H₂O₂."], "members": [{"member": "GeH₃–GeH₃", "ωB97M-V": 165.8, "PBE0-D3(BJ)": 169.1, "r²SCAN-D4": 165.3, "LC-ωPBE-D3(BJ)": 182.2, "ωB97M-V in C-PCM": 184.1}, {"member": "GeH₂F–GeH₃", "ωB97M-V": 149.9, "PBE0-D3(BJ)": 144.8, "r²SCAN-D4": 139.9, "LC-ωPBE-D3(BJ)": 161.9, "ωB97M-V in C-PCM": 163.5}, {"member": "GeF₃–GeH₃", "ωB97M-V": 189.7, "PBE0-D3(BJ)": 186.6, "r²SCAN-D4": 165.2, "LC-ωPBE-D3(BJ)": 198.1, "ωB97M-V in C-PCM": 195.4}], "agreement": {"margin": 4.0, "all methods": {"on_each_member's_sign": {"agree": 3, "disagree": 0}, "on_each_pair's_order": {"agree": 2, "disagree": 0, "too_close_to_tell": 1}}, "PBE0-D3(BJ) against ωB97M-V": {"on_each_member's_sign": {"agree": 3, "disagree": 0}, "on_each_pair's_order": {"agree": 3, "disagree": 0}, "mean_difference": -1.63, "mean_absolute_difference_as_percent_of_the_mean_size": 2.3, "mean_absolute_difference_in_changes_between_members_as_percent_of_their_mean_size": 21.1}, "r²SCAN-D4 against ωB97M-V": {"on_each_member's_sign": {"agree": 3, "disagree": 0}, "on_each_pair's_order": {"agree": 2, "disagree": 0, "too_close_to_tell": 1}, "mean_difference": -11.7, "mean_absolute_difference_as_percent_of_the_mean_size": 6.9, "mean_absolute_difference_in_changes_between_members_as_percent_of_their_mean_size": 60.3}, "LC-ωPBE-D3(BJ) against ωB97M-V": {"on_each_member's_sign": {"agree": 3, "disagree": 0}, "on_each_pair's_order": {"agree": 3, "disagree": 0}, "mean_difference": 12.3, "mean_absolute_difference_as_percent_of_the_mean_size": 7.3, "mean_absolute_difference_in_changes_between_members_as_percent_of_their_mean_size": 20.1}, "ωB97M-V in C-PCM against ωB97M-V": {"on_each_member's_sign": {"agree": 3, "disagree": 0}, "on_each_pair's_order": {"agree": 3, "disagree": 0}, "mean_difference": 12.5, "mean_absolute_difference_as_percent_of_the_mean_size": 7.4, "mean_absolute_difference_in_changes_between_members_as_percent_of_their_mean_size": 31.7}}}, {"quantity": "the free energy of the whole reaction with the neutral reagent, between separate molecules with no explicit water at 25 °C, in kJ/mol", "methods_and_checks": ["Each cluster is a free molecule, whose name gives the bond that breaks after a dash, or as atoms 1 and 2 of its SMILES, and one step's rate isn't a film's etch rate. The functionals' values are def2-TZVPD single points by PySCF 2.15.1, in SMD water unless another continuum is named, on B3LYP-D4's structures, which a learned potential proposed, and with B3LYP-D4's vibrations. Any CCSD(T) is Psi4 1.11's DLPNO, with MP2's correction to the basis limit and ωB97M-V's solvation. The separate reactants are the cluster alone, and the etchant with its waters, each at 1 mol/L but for water, which is pure.", "Against eight measured equilibria, ωB97M-V's net reactions are 28 kJ/mol (109%) too favourable for the four in which HF replaces a borate's OH, and 6 (47%) off on average for the rest."], "members": [{"member": "GeH₃–GeH₃", "ωB97M-V": 3.9, "PBE0-D3(BJ)": 15.5, "r²SCAN-D4": 6.5, "LC-ωPBE-D3(BJ)": 7.5, "CCSD(T)": 9.5, "ωB97M-V in C-PCM": 4.6}, {"member": "GeH₂F–GeH₃", "ωB97M-V": -16.2, "PBE0-D3(BJ)": -5.4, "r²SCAN-D4": -16.0, "LC-ωPBE-D3(BJ)": -13.4, "CCSD(T)": -12.3, "ωB97M-V in C-PCM": -18.1}, {"member": "GeF₃–GeH₃", "ωB97M-V": 29.9, "PBE0-D3(BJ)": 35.8, "r²SCAN-D4": 23.6, "LC-ωPBE-D3(BJ)": 27.6, "CCSD(T)": 28.1, "ωB97M-V in C-PCM": 16.8}], "agreement": {"margin": 4.0, "all methods": {"on_each_member's_sign": {"agree": 2, "disagree": 0, "too_close_to_tell": 1}, "on_each_pair's_order": {"agree": 3, "disagree": 0}}, "PBE0-D3(BJ) against ωB97M-V": {"on_each_member's_sign": {"agree": 2, "disagree": 0, "too_close_to_tell": 1}, "on_each_pair's_order": {"agree": 3, "disagree": 0}, "mean_difference": 9.43, "mean_absolute_difference_as_percent_of_the_mean_size": 56.6, "mean_absolute_difference_in_changes_between_members_as_percent_of_their_mean_size": 12.4}, "r²SCAN-D4 against ωB97M-V": {"on_each_member's_sign": {"agree": 2, "disagree": 0, "too_close_to_tell": 1}, "on_each_pair's_order": {"agree": 3, "disagree": 0}, "mean_difference": -1.17, "mean_absolute_difference_as_percent_of_the_mean_size": 18.2, "mean_absolute_difference_in_changes_between_members_as_percent_of_their_mean_size": 19.3}, "LC-ωPBE-D3(BJ) against ωB97M-V": {"on_each_member's_sign": {"agree": 2, "disagree": 0, "too_close_to_tell": 1}, "on_each_pair's_order": {"agree": 3, "disagree": 0}, "mean_difference": 1.37, "mean_absolute_difference_as_percent_of_the_mean_size": 17.4, "mean_absolute_difference_in_changes_between_members_as_percent_of_their_mean_size": 12.8}, "CCSD(T) against ωB97M-V": {"on_each_member's_sign": {"agree": 2, "disagree": 0, "too_close_to_tell": 1}, "on_each_pair's_order": {"agree": 3, "disagree": 0}, "mean_difference": 2.57, "mean_absolute_difference_as_percent_of_the_mean_size": 22.6, "mean_absolute_difference_in_changes_between_members_as_percent_of_their_mean_size": 16.1}, "ωB97M-V in C-PCM against ωB97M-V": {"on_each_member's_sign": {"agree": 2, "disagree": 0, "too_close_to_tell": 1}, "on_each_pair's_order": {"agree": 3, "disagree": 0}, "mean_difference": -4.77, "mean_absolute_difference_as_percent_of_the_mean_size": 31.4, "mean_absolute_difference_in_changes_between_members_as_percent_of_their_mean_size": 29.9}}}]}